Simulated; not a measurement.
{"material": "Ta(110) on Ti-ended Ti₃AlC₂(0001) (312 MAX structure)", "family": "metal films on conducting carbides and nitrides", "design": {"metal": "Ta(110)", "substrate": "Ti3AlC2(0001):Ti"}, "interface": "Ta(110) on Ti-ended Ti₃AlC₂(0001) (312 MAX structure)", "metal_structure": "bcc", "model": "A clean film on a clean face, at 0 K. It is strained to a common cell with at least six of its atoms to a layer, and never to a smaller one or a multiple of that, even where the two lattices match, so it usually meets the face at many different sites. The work of adhesion is the work to part them, or twice the metal's surface energy if that is less. The contact angle follows from it by the Young–Dupré equation.", "method": "r²SCAN+rVV10 with PAW at 450 eV, in the DFT code. The learned potential PET-MAD searched for the face's reconstruction and the film's placing, and DFT relaxed the lowest that it found, with the ceramic's lower half held and the film's outer layers rigid. There is no dipole correction. Each material's crystal and surface energy, and an insulator's band edges, were calculated once beforehand, and aren't among this design's timed runs.", "check_against_measurements": {"summary": "The work of adhesion was compared with published wetting, mostly read at second hand (Samsonov 1980, Xiao 1996, Nicholas 1998, Frage 2002, and others). Nearly all is of liquid drops, whose works were divided by 0.78, the median ratio of the liquids' measured tensions to the calculated surface energies. Only six pairs on these crystals were scored, too few for a verdict. Changes between Ag, Cu, Co and Ni on TiN were 0.89 J/m² off, against 1.68 for predicting none. The one change of substrate was 2.7 J/m² off, against a single doubtful angle for Co on ZrN, so the least change is supported only for a change of metal. On TiN and TiC, Ag, Cu, Co and Sn came out 0.5 to 1.2 J/m² too high. Pairs that reacted in the laboratory or were disputed were left out, though some are allowed here, such as Co on TiC. The angle was not scored, and the height is unchecked. Those six are all on the rock salt structure. Two that were found later, Cu on Mo₂C and Ag on Ti₂SnC, were missed by 0.1 and 0.2 J/m². The second was calculated to wet fully, so its value is just twice silver's surface energy. The other structures are unchecked, as are films of Sb, Bi and compounds.", "properties": {"work of adhesion": {"bar": "missed, with an error in a change of 1.30 J/m² where at most 0.45 was allowed, on 4 independent changes where 8 were needed", "least_change_taken_as_resolved": "1.5 J/m²"}}}, "warnings": ["This face's ending names its highest atoms, or an ionic crystal's highest cation, which needn't make up its whole outer plane."], "caution": "Some of these results are doubtful; see the notes after them.", "work_of_adhesion_J_per_m2": 4.67, "work_to_part_J_per_m2": 4.67, "work_to_part_before_sides_relax_J_per_m2": 4.78, "work_to_part_by_PET_MAD_J_per_m2": 4.38, "given_back_as_sides_relax_J_per_m2": {"film": 0.05, "ceramic": 0.06}, "contact_angle_degrees": 51, "metal_surface_energy_J_per_m2": 2.86, "ceramic_surface_energy_mean_of_both_faces_J_per_m2": 2.29, "first_layer_above_highest_ceramic_atom_angstrom": 2.54, "first_layer_to_nearest_ceramic_atom": {"Ta–Ti": {"least_angstrom": 2.9, "mean_angstrom": 2.93, "film_atoms": 9, "film_atoms_near_the_least": 9, "near_means_within_angstrom": 0.35}, "Ta–C": {"least_angstrom": 3.66, "mean_angstrom": 3.78, "film_atoms": 9, "film_atoms_near_the_least": 9, "near_means_within_angstrom": 0.35}, "Ta–Al": {"least_angstrom": 9.59, "mean_angstrom": 9.63, "film_atoms": 9, "film_atoms_near_the_least": 9, "near_means_within_angstrom": 0.35}}, "in_the_top_angstrom_of_a_cell_of_the_bare_face": "1 Ti", "area_angstrom2": 65.0, "film_principal_strains": [-0.0106, -0.0488], "angle_as_laid_between_film_shortest_in_plane_bond_and_face_shortest_repeat_degrees": 0.0, "k_mesh": [5, 2, 1], "crystals": ["Ti₃AlC₂ is indexed in P63/mmc, with a = 3.064 Å, c = 18.600 Å, as DFT relaxed it. It started from the Materials Project's entry mp-3747, which PET-MAD relaxed first."], "structure_relaxed_by_PET_MAD": {"cell_angstrom": [[4.596, -2.653, 0.0], [6.128, 10.614, 0.0], [0.0, 0.0, 37.042]], "elements": ["Ti", "Ti", "Ti", "Ti", "Ti", "Ti", "Ti", "Ti", "C", "C", "C", "C", "C", "C", "C", "C", "Ti", "Ti", "Ti", "Ti", "Ti", "Ti", "Ti", "Ti", "C", "C", "C", "C", "C", "C", "C", "C", "Ti", "Ti", "Ti", "Ti", "Ti", "Ti", "Ti", "Ti", "Al", "Al", "Al", "Al", "Al", "Al", "Al", "Al", "Ti", "Ti", "Ti", "Ti", "Ti", "Ti", "Ti", "Ti", "C", "C", "C", "C", "C", "C", "C", "C", "Ti", "Ti", "Ti", "Ti", "Ti", "Ti", "Ti", "Ti", "C", "C", "C", "C", "C", "C", "C", "C", "Ti", "Ti", "Ti", "Ti", "Ti", "Ti", "Ti", "Ti", "Al", "Al", "Al", "Al", "Al", "Al", "Al", "Al", "Ta", "Ta", "Ta", "Ta", "Ta", "Ta", "Ta", "Ta", "Ta", "Ta", "Ta", "Ta", "Ta", "Ta", "Ta", "Ta", "Ta", "Ta", "Ta", "Ta", "Ta", "Ta", "Ta", "Ta", "Ta", "Ta", "Ta", "Ta", "Ta", "Ta", "Ta", "Ta", "Ta", "Ta", "Ta", "Ta"], "positions_angstrom": [[6.164, 3.513, 21.84], [4.599, 6.179, 21.84], [4.621, 0.88, 21.813], [3.117, 3.514, 21.828], [3.001, -1.742, 21.814], [1.509, 0.904, 21.803], [7.628, 6.196, 21.835], [6.067, 8.866, 21.827], [7.668, 4.419, 20.736], [6.11, 7.082, 20.735], [6.156, 1.754, 20.733], [4.624, 4.411, 20.735], [4.573, -0.884, 20.722], [3.072, 1.758, 20.726], [9.154, 7.087, 20.727], [1.49, -0.875, 20.722], [4.582, 7.96, 19.442], [7.637, 7.964, 19.44], [3.072, 5.298, 19.442], [6.128, 5.302, 19.443], [1.537, 2.65, 19.434], [4.606, 2.645, 19.439], [-0.021, 0.006, 19.438], [3.056, 0.001, 19.434], [6.132, 3.533, 18.139], [4.595, 6.188, 18.138], [4.595, 0.88, 18.134], [3.068, 3.532, 18.138], [3.05, -1.77, 18.13], [1.523, 0.883, 18.131], [7.651, 6.19, 18.136], [6.114, 8.845, 18.132], [7.657, 4.418, 17.056], [6.12, 7.074, 17.054], [6.128, 1.764, 17.056], [4.596, 4.418, 17.057], [4.588, -0.886, 17.053], [3.061, 1.766, 17.055], [9.18, 7.075, 17.053], [1.52, -0.885, 17.053], [4.591, 7.96, 14.767], [7.653, 7.961, 14.766], [3.063, 5.307, 14.768], [6.125, 5.306, 14.768], [1.529, 2.654, 14.767], [4.595, 2.654, 14.768], [-0.006, 0.001, 14.766], [3.059, 0.001, 14.766], [7.66, 4.422, 12.473], [6.128, 7.076, 12.473], [6.128, 1.769, 12.473], [4.596, 4.422, 12.473], [4.596, -0.884, 12.473], [3.064, 1.769, 12.473], [9.192, 7.076, 12.473], [1.532, -0.884, 12.473], [6.128, 3.538, 11.401], [4.596, 6.191, 11.401], [4.596, 0.884, 11.401], [3.064, 3.538, 11.401], [9.192, 8.845, 11.401], [1.532, 0.884, 11.401], [7.66, 6.191, 11.401], [6.128, 8.845, 11.401], [9.192, 5.307, 10.104], [7.66, 7.96, 10.104], [7.66, 2.653, 10.104], [6.128, 5.307, 10.104], [6.128, -0.0, 10.104], [4.596, 2.653, 10.104], [4.596, -2.653, 10.104], [3.064, 0.0, 10.104], [7.66, 4.422, 8.824], [6.128, 7.076, 8.824], [6.128, 1.769, 8.824], [4.596, 4.422, 8.824], [4.596, -0.884, 8.824], [3.064, 1.769, 8.824], [9.192, 7.076, 8.824], [1.532, -0.884, 8.824], [6.128, 3.538, 7.735], [4.596, 6.191, 7.735], [4.596, 0.884, 7.735], [3.064, 3.538, 7.735], [9.192, 8.845, 7.735], [1.532, 0.884, 7.735], [7.66, 6.191, 7.735], [6.128, 8.845, 7.735], [9.192, 5.307, 5.5], [7.66, 7.96, 5.5], [7.66, 2.653, 5.5], [6.128, 5.307, 5.5], [6.128, -0.0, 5.5], [4.596, 2.653, 5.5], [10.723, 7.96, 5.5], [3.064, -0.0, 5.5], [4.779, 2.307, 24.362], [2.073, 2.268, 24.366], [3.988, -0.428, 24.375], [5.678, 4.94, 24.372], [2.922, 4.963, 24.362], [6.589, 7.515, 24.382], [8.438, 4.899, 24.378], [7.43, 10.153, 24.381], [9.319, 7.492, 24.384], [5.757, 0.932, 26.768], [3.047, 0.929, 26.769], [0.338, 0.923, 26.774], [6.604, 3.584, 26.771], [3.877, 3.588, 26.769], [7.487, 6.225, 26.774], [4.745, 6.231, 26.773], [8.35, 8.877, 26.776], [5.627, 8.874, 26.776], [4.835, 2.252, 29.212], [2.112, 2.252, 29.212], [3.984, -0.402, 29.212], [5.686, 4.905, 29.212], [2.963, 4.905, 29.212], [6.537, 7.558, 29.212], [8.41, 4.905, 29.212], [7.388, 10.212, 29.212], [9.261, 7.558, 29.212], [5.771, 0.925, 31.542], [3.048, 0.925, 31.542], [0.324, 0.925, 31.542], [6.622, 3.578, 31.542], [3.899, 3.578, 31.542], [7.473, 6.232, 31.542], [4.75, 6.232, 31.542], [8.324, 8.885, 31.542], [5.601, 8.885, 31.542]]}, "structure_relaxed_by_DFT": {"cell_angstrom": [[4.596, -2.653, 0.0], [6.128, 10.614, 0.0], [0.0, 0.0, 37.042]], "elements": ["Ti", "Ti", "Ti", "Ti", "Ti", "Ti", "Ti", "Ti", "C", "C", "C", "C", "C", "C", "C", "C", "Ti", "Ti", "Ti", "Ti", "Ti", "Ti", "Ti", "Ti", "C", "C", "C", "C", "C", "C", "C", "C", "Ti", "Ti", "Ti", "Ti", "Ti", "Ti", "Ti", "Ti", "Al", "Al", "Al", "Al", "Al", "Al", "Al", "Al", "Ti", "Ti", "Ti", "Ti", "Ti", "Ti", "Ti", "Ti", "C", "C", "C", "C", "C", "C", "C", "C", "Ti", "Ti", "Ti", "Ti", "Ti", "Ti", "Ti", "Ti", "C", "C", "C", "C", "C", "C", "C", "C", "Ti", "Ti", "Ti", "Ti", "Ti", "Ti", "Ti", "Ti", "Al", "Al", "Al", "Al", "Al", "Al", "Al", "Al", "Ta", "Ta", "Ta", "Ta", "Ta", "Ta", "Ta", "Ta", "Ta", "Ta", "Ta", "Ta", "Ta", "Ta", "Ta", "Ta", "Ta", "Ta", "Ta", "Ta", "Ta", "Ta", "Ta", "Ta", "Ta", "Ta", "Ta", "Ta", "Ta", "Ta", "Ta", "Ta", "Ta", "Ta", "Ta", "Ta"], "positions_angstrom": [[6.156, 3.527, 21.804], [4.597, 6.18, 21.804], [4.622, 0.892, 21.794], [3.105, 3.534, 21.802], [3.028, -1.764, 21.792], [1.524, 0.895, 21.789], [7.636, 6.182, 21.802], [6.087, 8.841, 21.797], [7.667, 4.418, 20.697], [6.118, 7.075, 20.702], [6.149, 1.765, 20.697], [4.616, 4.416, 20.695], [4.582, -0.878, 20.712], [3.07, 1.771, 20.704], [9.17, 7.079, 20.708], [1.506, -0.877, 20.712], [4.588, 7.959, 19.42], [7.647, 7.961, 19.423], [3.072, 5.303, 19.42], [6.129, 5.304, 19.42], [1.539, 2.656, 19.423], [4.606, 2.652, 19.422], [-0.011, 0.002, 19.425], [3.061, 0.003, 19.425], [6.131, 3.535, 18.122], [4.596, 6.19, 18.121], [4.597, 0.883, 18.127], [3.068, 3.535, 18.125], [3.057, -1.766, 18.127], [1.528, 0.885, 18.128], [7.655, 6.192, 18.122], [6.12, 8.847, 18.125], [7.661, 4.422, 17.047], [6.127, 7.078, 17.048], [6.129, 1.767, 17.05], [4.598, 4.42, 17.048], [4.593, -0.884, 17.054], [3.064, 1.768, 17.052], [9.189, 7.078, 17.05], [1.528, -0.882, 17.053], [4.596, 7.961, 14.763], [7.66, 7.961, 14.763], [3.065, 5.304, 14.763], [6.129, 5.306, 14.763], [1.533, 2.65, 14.764], [4.597, 2.65, 14.763], [0.001, -0.0, 14.763], [3.065, -0.002, 14.764], [7.66, 4.422, 12.473], [6.128, 7.076, 12.473], [6.128, 1.769, 12.473], [4.596, 4.422, 12.473], [4.596, -0.884, 12.473], [3.064, 1.769, 12.473], [9.192, 7.076, 12.473], [1.532, -0.884, 12.473], [6.128, 3.538, 11.401], [4.596, 6.191, 11.401], [4.596, 0.884, 11.401], [3.064, 3.538, 11.401], [9.192, 8.845, 11.401], [1.532, 0.884, 11.401], [7.66, 6.191, 11.401], [6.128, 8.845, 11.401], [9.192, 5.307, 10.104], [7.66, 7.96, 10.104], [7.66, 2.653, 10.104], [6.128, 5.307, 10.104], [6.128, 0.0, 10.104], [4.596, 2.653, 10.104], [4.596, -2.653, 10.104], [3.064, 0.0, 10.104], [7.66, 4.422, 8.824], [6.128, 7.076, 8.824], [6.128, 1.769, 8.824], [4.596, 4.422, 8.824], [4.596, -0.884, 8.824], [3.064, 1.769, 8.824], [9.192, 7.076, 8.824], [1.532, -0.884, 8.824], [6.128, 3.538, 7.735], [4.596, 6.191, 7.735], [4.596, 0.884, 7.735], [3.064, 3.538, 7.735], [9.192, 8.845, 7.735], [1.532, 0.884, 7.735], [7.66, 6.191, 7.735], [6.128, 8.845, 7.735], [9.192, 5.307, 5.5], [7.66, 7.96, 5.5], [7.66, 2.653, 5.5], [6.128, 5.307, 5.5], [6.128, -0.0, 5.5], [4.596, 2.653, 5.5], [10.723, 7.96, 5.5], [3.064, -0.0, 5.5], [4.766, 2.319, 24.345], [2.075, 2.281, 24.34], [3.99, -0.423, 24.339], [5.649, 4.949, 24.339], [2.888, 4.98, 24.345], [6.619, 7.497, 24.345], [8.439, 4.893, 24.339], [7.441, 10.148, 24.346], [9.348, 7.478, 24.351], [5.74, 0.932, 26.766], [3.047, 0.928, 26.764], [0.354, 0.923, 26.765], [6.581, 3.584, 26.756], [3.851, 3.587, 26.764], [7.496, 6.223, 26.747], [4.737, 6.229, 26.748], [8.374, 8.878, 26.763], [5.649, 8.875, 26.754], [4.836, 2.252, 29.137], [2.113, 2.252, 29.137], [3.985, -0.401, 29.137], [5.687, 4.906, 29.137], [2.964, 4.906, 29.137], [6.538, 7.559, 29.137], [8.411, 4.906, 29.137], [7.39, 10.212, 29.137], [9.262, 7.559, 29.137], [5.772, 0.926, 31.468], [3.049, 0.926, 31.468], [0.326, 0.926, 31.468], [6.624, 3.579, 31.468], [3.9, 3.579, 31.468], [7.475, 6.232, 31.468], [4.751, 6.232, 31.468], [8.326, 8.886, 31.468], [5.602, 8.886, 31.468]]}, "notes_on_the_results": {"known_limit": "The work to part is the strained film's, while the metal's surface energy is the unstrained one. The contact angle, the cap on the work of adhesion and any interface energy therefore mix the two, and may be biased where the strain changes the film's area by over 5%, as it does in this cell. The size of that bias wasn't calculated. ", "warnings": ["The ceramic itself would cleave for less than the work of adhesion, at 4.58 J/m²."]}, "run_times": ["search of a film's placings with PET-MAD (132 atoms): 61 s on 16 vCPUs (AMD EPYC).", "r²SCAN+rVV10 relaxation of a slab, 5 runs (36 to 132 atoms): 41 to 331 s each on 16 vCPUs (AMD EPYC, Intel Xeon)."]}